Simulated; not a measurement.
{"formula": "LaAg2BiO2S2", "space_group": "P4mm", "property": "refractive index and optical absorption", "method": {"name": "r²SCAN by independent particles, moved to HSE06's gap, without excitons, local fields, phonons or spin–orbit coupling", "program": "dft", "known_error": "In our tests on 54 crystals with direct gaps over 1.2 eV, it missed the refractive index measured below the gap by 3% on average, while Abbe numbers were about a quarter too high, and absorption near the edge was often only half the measured."}, "notes": ["If p, d or f levels of Bi form a band edge, spin–orbit coupling mixes them, which can shrink the spread between polarisations. r²SCAN misplaces the f levels of La, so the transitions from or to them are unreliable.", "The onsets share the error of HSE06's gap. In our tests on 56 compounds of Tl, Pb or Bi, HSE06 without spin–orbit coupling missed the measured gap by 0.5 eV on average, and was usually too wide.", "The remaining notes are on the crystal's structure and ground state.", "r²SCAN puts Cu's and Ag's filled d levels too high, so such a compound's gap is typically 0.6 to 1.1 eV too narrow, and can close.", "With spin–orbit coupling a gap in r²SCAN is usually too narrow, so it needn't be nearer the real one than the gap without."], "caution": "Some of these results are doubtful; see the notes after them.", "values": {"refractive_index_at_long_wavelengths": 2.71, "electronic_permittivity": 7.36, "refractive_index_at_589_nm": 2.92, "refractive_index_at_589_nm_by_polarisation": {"across c": 2.9, "along c": 2.95}, "birefringence_at_long_wavelengths": 0.048, "birefringence_at_589_nm": 0.049, "abbe_number": null, "onset_of_direct_absorption_at_1_per_μm_eV": 1.67, "onset_above_band_gap_eV": 0.12, "onset_of_direct_absorption_at_10_per_μm_eV": 2.94, "direct_absorption_at_589_nm_per_μm": 3.9, "efficiency_of_an_ideal_solar_cell_0.5_μm_thick_by_direct_absorption_percent": 26.1}, "structure": {"cell": {"a": 4.009, "c": 9.15}, "sites": [["Ag", "2c", 0.5, 0, 0], ["La", "1a", 0, 0, 0.3606], ["Bi", "1b", 0.5, 0.5, 0.6311], ["O", "2c", 0.5, 0, 0.5055], ["S", "1a", 0, 0, 0.8138], ["S", "1b", 0.5, 0.5, 0.2036]], "relaxed_in": "r²SCAN", "starting_structure": "a calculated one from the Open Quantum Materials Database"}, "ground_state": {"method": "r²SCAN", "program": "dft", "energy_above_hull_meV_per_atom": 48, "magnetic_order": "none"}, "notes_on_the_results": {"notes": ["Every transition is moved up by 0.52 eV, which makes the least direct gap 1.65 eV, as in HSE06. The band gap in HSE06 is 1.55 eV, and without phonons nothing is absorbed between the two.", "The transition across r²SCAN's least direct gap, at Z, is allowed: its Kane energy 2|p|²/m is 1.82 eV, as a mean over polarisations (2.7 across c and 0.00 along c). That is summed over the 2 transitions within about 0.03 eV of the lowest.", "Some polarisation reaches 1 per μm at 1.66 eV, and at 2.27 eV all of them do, a spread of 0.61 eV. By axis, it is first reached at 1.66 eV across c and 2.27 eV along c.", "Up to 9 eV, the mean ε₂, smoothed by 0.1 eV, has peaks of 9.0 at 5.6 eV and 8.0 at 7.0 eV.", "Light of 589 nm lies above the direct gap, so the index there is the real part of a complex one, which we haven't tested and which can change fast with the wavelength. The mean index rises by 0.1183 from 656 to 486 nm, for an Abbe number of 16.2, which doesn't count, since the crystal absorbs at or near those wavelengths.", "Sunlight (AM1.5G) offers 27.3 mA/cm² above the band gap of 1.55 eV, of which a film 500 nm thick on a mirror, with no reflection at its front, absorbs 22.7 by direct transitions. With only the radiative loss of a perfect absorber with that gap, a film's efficiency would be 26.1%.", "Spin–orbit coupling, which is left out, narrows the least direct gap by 0.21 eV, and may move the onsets by as much. The absorption at 589 nm could then be much stronger."]}, "run_times": {"this_property": ["HSE06 single point with band energies (8 atoms, 147 k-points, bands at 4 k-points): 20 s on 16 vCPUs (AMD EPYC).", "r²SCAN single point with independent-particle optics (8 atoms, 100 k-points, 50-point k-mesh for the optics, 86 bands, k·p interpolation between the k-points): 26 s on 4 vCPUs (AMD EPYC).", "r²SCAN single point with independent-particle optics (8 atoms, 100 k-points, 1 k-point for the optics, 24 empty bands): 13 s on 4 vCPUs (AMD EPYC).", "Together these used 7.9 vCPU-minutes."]}}